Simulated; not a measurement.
{"property": "hyperfine couplings of a paramagnetic defect, as ESR and ENDOR would see them", "host": "rutile GeO₂", "formula": "GeO2", "defect": "Al on a site of Ge next to Si on a site of Ge", "symbol": "Al_Ge–Si_Ge", "charge": 0, "spin_S": "1/2", "method": "Every coupling is calculated by DFT, and not measured, in the plane-wave PAW program VASP 6.6.1 (a patched build), with the tensors as in Szász, Hornos, Marsman and Gali (Phys. Rev. B 88, 075202). Each is under its method's name: the screened hybrid HSE06; DD-PBE0, an unscreened hybrid with a share of 1/ε∞ = 0.249 of exact exchange (with ε∞ from r²SCAN in our DFT code); the meta-GGA r²SCAN; or the GGA PBEsol. With less exact exchange a trapped carrier tends to spread further. The cell has 144 sites, on r²SCAN's lattice from our DFT code, with the Γ point alone, a cutoff of 400 eV and the PAW files Al_GW, Ge_d_GW, O and Si_GW. The starting structure and the spin came from an earlier search over sites, shapes and spins, in r²SCAN and HSE06 in our DFT code. HSE06 relaxed it at that spin, aiming at forces under 0.05 eV/Å. Each method was then made self-consistent at that one structure and spin, from HSE06's orbitals. The contact term includes VASP's perturbative term for the core's polarisation at O, which VASP finds with a GGA's potential in every method. It leaves out the frozen core's polarisation at Al, Ge and Si. The calculation is scalar-relativistic, with no spin–orbit coupling, and so has no g shift and no orbital term. It has no vibrations either. Nuclear spins, moments and abundances are from EasySpin's table, after Stone (IAEA INDC(NDS)-0658 and 0650).", "lab_check": "For nuclei other than transition-metal guests' own, the method passed its check against 73 measured couplings of 45 centres: HSE06's median error in a coupling's size was 7%, with 65 within 30%. DD-PBE0's was 7%, r²SCAN's 10% and PBEsol's 19%. HSE06's median error in 16 measured quadrupole couplings' sizes was 8%, and 58 of 71 centres had the point group of their source's model. Signs weren't checked, and many of the measured values were read from abstracts or from others' tables. Another 8 measured centres have no finished calculation.", "known_error": "In tests in HSE06 on a few centres, the largest coupling of the atom with the most spin changed by up to 7% in a cell twice as large (5 centres, in SiC, AlN, Si₃N₄ and HfO₂), by up to 3% with a higher cutoff and finer grids (9 centres), and by under 1% when relaxed further (10). In the first two of those tests, weaker couplings changed by up to 11% and 6%. All of those were at the Γ point. For five more centres in smaller cells of InGaZnO₄, In₂O₃ and ZnO, three of them at a mean-value point, the higher cutoff and finer grids changed none by over 4%. In narrower gaps the spin reaches further, and the errors are larger: for Se⁺ in Si, in PBEsol, 512 sites on a mesh changed the nearest Si's coupling by about 20%, and a weaker one by over a factor of two. Each PAW file was tested on a few small radicals or free ions, against all-electron X2C in PySCF in the same functional, with the coupling's operator by our own code. Each isotope below has VASP's error in a for the worst test with s-like spin, and for the worst with pure p or d spin, whose a comes from polarisation alone, where there was such a test. Those errors are percentages of the all-electron HSE06 value, and a positive one lies on the side away from zero. With p or d spin, much of r²SCAN's and PBEsol's difference from HSE06 in a is this error in the core's treatment, so b and the atoms' spins compare the functionals more fairly. The field gradients weren't tested in that way. Quadrupole couplings of B, Zn, Ga, Ge and In may be somewhat off. Searching 61 defects again, with three times the random moves, found a lower state at 7 of their 183 stable charges (4%).", "definitions": "Couplings are for H = S·A·I, with the state's whole spin S, and include the sign of the isotope's magnetic moment. The isotropic part a is the contact term. The axial part b is half of the dipolar principal value of largest size, so an axial tensor has a + 2b along its axis and a − b across it. At g = 2, 28.0 MHz splits a line by 1 mT. Vzz is the electric field gradient's principal value of largest size, and η is |Vxx − Vyy|/|Vzz|. In the methods other than HSE06, b and Vzz are from the principal values whose axes lie nearest to HSE06's. An atom's spin is the net spin, in electrons, of all the space that is nearer to it than to any other atom, so a vacancy's is shared among its neighbours. The parts by angular momentum are those within its PAW sphere, which misses much of a diffuse orbital and can take in some of a neighbour's. Places are in Å from the defect's middle. They and the axes are in the Cartesian frame of the primitive cell below. A small v is a vacancy.", "notes": ["The quadrupole coupling of Al may be somewhat too small, through its PAW file."], "structure_in_HSE06": {"in_words": "One Si lies on a 6-fold site of Ge, with 6 O at 1.75 to 1.94 Å. One Al lies on a 6-fold site of Ge, with 6 O at 1.84 to 2.01 Å. Those two atoms are 3.62 Å apart.", "atoms_as_element_x_y_z_spin": ["Si 1.17 1.17 0.74 -0.01", "Al -1.17 -1.17 -0.74 -0.01", "O 2.41 2.41 0.74 0.00", "O 1.90 0.25 -0.60 0.03", "O 0.25 1.90 -0.60 0.03", "O 0.25 1.90 2.08 0.03", "O 1.90 0.25 2.09 0.03", "O -2.00 -2.00 -2.16 0.00", "O -1.97 -1.97 0.75 0.00", "O -0.28 -0.28 -2.12 0.00", "O -2.47 0.23 -0.68 0.02", "O 0.23 -2.47 -0.68 0.02", "O -0.21 -0.21 0.74 0.80"]}, "spin_on_all_atoms_by_element": {"HSE06": {"Al": -0.01, "Ge": -0.01, "O": 1.03, "Si": -0.01}, "DD-PBE0": {"Al": -0.01, "Ge": -0.01, "O": 1.03, "Si": -0.01}, "r²SCAN": {"Al": -0.01, "Ge": -0.03, "O": 1.04, "Si": -0.01}, "PBEsol": {"Al": 0.0, "Ge": -0.03, "O": 1.04, "Si": -0.01}}, "isotopes": {"²⁹Si": {"I": "1/2", "γ/2π_MHz/T": -8.465, "natural_abundance_percent": 4.6832, "tests_on_radicals": {"with s-like spin": {"all_electron_a_in_HSE06_MHz": -416, "VASP's_error_percent": {"HSE06": 1, "r²SCAN": -5, "PBEsol": 2}}, "with pure p spin": {"all_electron_a_in_HSE06_MHz": -145, "VASP's_error_percent": {"HSE06": 3, "r²SCAN": -15, "PBEsol": 8}}, "VASP's_error_in_b_in_HSE06_percent": -1}}, "²⁷Al": {"I": "5/2", "γ/2π_MHz/T": 11.103, "Q_barn": 0.1466, "natural_abundance_percent": 100.0, "tests_on_radicals": {"with s-like spin": {"all_electron_a_in_HSE06_MHz": 640, "VASP's_error_percent": {"HSE06": -1, "r²SCAN": -5, "PBEsol": 0}}, "with pure p spin": {"all_electron_a_in_HSE06_MHz": -118, "VASP's_error_percent": {"HSE06": 4, "r²SCAN": 11, "PBEsol": -4}}, "VASP's_error_in_b_in_HSE06_percent": 0}}, "¹⁷O": {"I": "5/2", "γ/2π_MHz/T": -5.774, "Q_barn": -0.0256, "natural_abundance_percent": 0.038, "tests_on_radicals": {"with s-like spin": {"all_electron_a_in_HSE06_MHz": -275, "VASP's_error_percent": {"HSE06": 3, "r²SCAN": 15, "PBEsol": 6}}, "with pure p spin": {"all_electron_a_in_HSE06_MHz": -58.8, "VASP's_error_percent": {"HSE06": 5, "r²SCAN": 69, "PBEsol": 19}}, "VASP's_error_in_b_in_HSE06_percent": 2}}, "⁷³Ge": {"I": "9/2", "γ/2π_MHz/T": -1.49, "Q_barn": -0.19, "natural_abundance_percent": 7.73, "tests_on_radicals": {"with s-like spin": {"all_electron_a_in_HSE06_MHz": -209, "VASP's_error_percent": {"HSE06": -3, "r²SCAN": -4, "PBEsol": 0}}, "with pure p spin": {"all_electron_a_in_HSE06_MHz": -60.2, "VASP's_error_percent": {"HSE06": -12, "r²SCAN": -18, "PBEsol": 1}}, "VASP's_error_in_b_in_HSE06_percent": -1}}}, "about_the_shells": "No symmetry was imposed on the runs. The approximate point group has those of the crystal's operations that keep the nearby atoms within 0.07 Å (0.2 Å in a flexible network, if its bonds match), and the main spins and their couplings within 15%, in HSE06 or on a mesh if one was run. Spins and tensors are averaged over it, since the supercell and its k-point often have less symmetry than the defect. Where they split like nuclei by more than that, the group found is too low. A shell is the nuclei of one element that lie about as far from the defect's middle and whose principal values match within about 5% of the largest, by symmetry or by chance. Its values are their mean, and its place, neighbours and axis are those of one of them. Only the defect's own atoms, those with the most spin and the most strongly coupled are given, and none that lies nearly as close to the defect's image in the next cell. The values are for one frozen structure, whose spin can be gathered on fewer atoms than ESR finds. A real centre that hops or tunnels between like distortions shows their average, and one on another of the host's sites may differ.", "approximate_point_group": "Cs", "shells": [{"nucleus": "²⁹Si", "count": 1, "role": "the defect's own", "place_Å": "1.17 1.17 0.74", "from_the_nearest_atom_with_the_most_spin_Å": 1.94, "neighbours": "6 O at 1.75 to 1.94 Å", "spin_on_each_atom": {"HSE06": -0.011, "DD-PBE0": -0.011, "r²SCAN": -0.01, "PBEsol": -0.006}, "spin_in_its_sphere_in_HSE06": {"s": -0.002, "p": -0.005, "d": -0.003}, "isotropic_a_MHz": {"HSE06": 14.7, "DD-PBE0": 14.7, "r²SCAN": 14.4, "PBEsol": 11.5}, "axial_b_MHz": {"HSE06": -0.36, "DD-PBE0": -0.37, "r²SCAN": -0.07, "PBEsol": -0.1}, "principal_values_in_HSE06_MHz": [15.1, 15.0, 14.0], "axis_of_b_in_HSE06": "0.71 0.71 0.02"}, {"nucleus": "²⁷Al", "count": 1, "role": "the defect's own", "place_Å": "-1.17 -1.17 -0.74", "from_the_nearest_atom_with_the_most_spin_Å": 2.01, "neighbours": "6 O at 1.84 to 2.01 Å", "spin_on_each_atom": {"HSE06": -0.006, "DD-PBE0": -0.006, "r²SCAN": -0.006, "PBEsol": -0.004}, "spin_in_its_sphere_in_HSE06": {"s": -0.002, "p": -0.003, "d": -0.002}, "isotropic_a_MHz": {"HSE06": -12.6, "DD-PBE0": -12.6, "r²SCAN": -11.7, "PBEsol": -9.55}, "axial_b_MHz": {"HSE06": 0.9, "DD-PBE0": 0.91, "r²SCAN": 0.47, "PBEsol": 0.35}, "principal_values_in_HSE06_MHz": [-13.6, -13.5, -10.8], "axis_of_b_in_HSE06": "0.44 0.44 0.78", "quadrupole_coupling_eQVzz/h_MHz": {"HSE06": -4.68, "DD-PBE0": -4.68, "r²SCAN": -4.12, "PBEsol": -4.17}, "η_in_HSE06": 0.34}, {"nucleus": "¹⁷O", "count": 1, "role": "the one with the most spin in HSE06", "place_Å": "-0.21 -0.21 0.74", "neighbours": "1 Si at 1.94 Å, 1 Al at 2.01 Å and 1 Ge at 2.02 Å", "spin_on_each_atom": {"HSE06": 0.799, "DD-PBE0": 0.802, "r²SCAN": 0.532, "PBEsol": 0.381}, "spin_in_its_sphere_in_HSE06": {"s": 0.013, "p": 0.654}, "isotropic_a_MHz": {"HSE06": -56.7, "DD-PBE0": -56.1, "r²SCAN": -66.2, "PBEsol": -17.3}, "core's_part_of_a_in_HSE06_MHz": 105, "axial_b_MHz": {"HSE06": -122, "DD-PBE0": -123, "r²SCAN": -82.1, "PBEsol": -57.0}, "principal_values_in_HSE06_MHz": [-302, 67.0, 64.6], "axis_of_b_in_HSE06": "0.71 -0.71 0.00", "quadrupole_coupling_eQVzz/h_MHz": {"HSE06": -11.3, "DD-PBE0": -11.4, "r²SCAN": -5.06, "PBEsol": -1.4}, "η_in_HSE06": 0.39}, {"nucleus": "¹⁷O", "count": 2, "place_Å": "1.90 0.25 -0.60", "from_the_nearest_atom_with_the_most_spin_Å": 2.54, "neighbours": "1 Si at 1.78 Å and 2 Ge at 1.90 to 1.95 Å", "spin_on_each_atom": {"HSE06": 0.029, "DD-PBE0": 0.029, "r²SCAN": 0.04, "PBEsol": 0.038}, "spin_in_its_sphere_in_HSE06": {"s": 0.001, "p": 0.027}, "isotropic_a_MHz": {"HSE06": -3.52, "DD-PBE0": -3.53, "r²SCAN": -4.94, "PBEsol": -2.09}, "core's_part_of_a_in_HSE06_MHz": 4.58, "axial_b_MHz": {"HSE06": -5.8, "DD-PBE0": -5.76, "r²SCAN": -7.24, "PBEsol": -6.57}, "principal_values_in_HSE06_MHz": [-15.1, 2.35, 2.19], "axis_of_b_in_HSE06": "0.79 0.51 -0.34", "quadrupole_coupling_eQVzz/h_MHz": {"HSE06": 6.94, "DD-PBE0": 6.93, "r²SCAN": 6.59, "PBEsol": 6.6}, "η_in_HSE06": 0.07}, {"nucleus": "¹⁷O", "count": 2, "place_Å": "0.25 1.90 2.08", "from_the_nearest_atom_with_the_most_spin_Å": 2.54, "neighbours": "1 Si at 1.78 Å and 2 Ge at 1.89 to 1.95 Å", "spin_on_each_atom": {"HSE06": 0.028, "DD-PBE0": 0.028, "r²SCAN": 0.038, "PBEsol": 0.037}, "spin_in_its_sphere_in_HSE06": {"s": 0.001, "p": 0.026}, "isotropic_a_MHz": {"HSE06": -3.21, "DD-PBE0": -3.2, "r²SCAN": -4.43, "PBEsol": -1.78}, "core's_part_of_a_in_HSE06_MHz": 4.34, "axial_b_MHz": {"HSE06": -5.52, "DD-PBE0": -5.49, "r²SCAN": -6.88, "PBEsol": -6.3}, "principal_values_in_HSE06_MHz": [-14.2, 2.39, 2.24], "axis_of_b_in_HSE06": "0.50 0.79 0.35", "quadrupole_coupling_eQVzz/h_MHz": {"HSE06": 6.96, "DD-PBE0": 6.95, "r²SCAN": 6.65, "PBEsol": 6.65}, "η_in_HSE06": 0.03}, {"nucleus": "¹⁷O", "count": 2, "place_Å": "-2.47 0.23 -0.68", "from_the_nearest_atom_with_the_most_spin_Å": 2.7, "neighbours": "2 Ge at 1.85 to 1.87 Å and 1 Al at 1.91 Å", "spin_on_each_atom": {"HSE06": 0.025, "DD-PBE0": 0.024, "r²SCAN": 0.037, "PBEsol": 0.037}, "spin_in_its_sphere_in_HSE06": {"s": 0.001, "p": 0.023}, "isotropic_a_MHz": {"HSE06": -4.5, "DD-PBE0": -4.52, "r²SCAN": -5.51, "PBEsol": -2.37}, "core's_part_of_a_in_HSE06_MHz": 3.73, "axial_b_MHz": {"HSE06": -4.75, "DD-PBE0": -4.71, "r²SCAN": -6.55, "PBEsol": -6.13}, "principal_values_in_HSE06_MHz": [-14.0, 0.29, 0.2], "axis_of_b_in_HSE06": "0.92 0.20 0.33", "quadrupole_coupling_eQVzz/h_MHz": {"HSE06": 6.88, "DD-PBE0": 6.87, "r²SCAN": 6.32, "PBEsol": 6.25}, "η_in_HSE06": 0.35}, {"nucleus": "¹⁷O", "count": 2, "place_Å": "-2.45 0.22 2.16", "from_the_nearest_atom_with_the_most_spin_Å": 2.7, "neighbours": "3 Ge at 1.89 to 1.90 Å", "spin_on_each_atom": {"HSE06": 0.019, "DD-PBE0": 0.018, "r²SCAN": 0.025, "PBEsol": 0.026}, "spin_in_its_sphere_in_HSE06": {"p": 0.017}, "isotropic_a_MHz": {"HSE06": -2.06, "DD-PBE0": -2.08, "r²SCAN": -2.49, "PBEsol": -0.7}, "core's_part_of_a_in_HSE06_MHz": 2.93, "axial_b_MHz": {"HSE06": -3.91, "DD-PBE0": -3.89, "r²SCAN": -4.8, "PBEsol": -4.5}, "principal_values_in_HSE06_MHz": [-9.89, 2.0, 1.7], "axis_of_b_in_HSE06": "0.91 0.19 -0.37", "quadrupole_coupling_eQVzz/h_MHz": {"HSE06": 7.75, "DD-PBE0": 7.74, "r²SCAN": 7.32, "PBEsol": 7.24}, "η_in_HSE06": 0.19}, {"nucleus": "⁷³Ge", "count": 1, "place_Å": "-1.19 -1.19 2.21", "from_the_nearest_atom_with_the_most_spin_Å": 2.02, "neighbours": "6 O at 1.83 to 2.02 Å", "spin_on_each_atom": {"HSE06": -0.008, "DD-PBE0": -0.007, "r²SCAN": -0.007, "PBEsol": -0.005}, "spin_in_its_sphere_in_HSE06": {"s": -0.002, "p": -0.006, "d": -0.002}, "isotropic_a_MHz": {"HSE06": 5.98, "DD-PBE0": 5.89, "r²SCAN": 6.96, "PBEsol": 6.34}, "axial_b_MHz": {"HSE06": 0.27, "DD-PBE0": 0.27, "r²SCAN": 0.26, "PBEsol": 0.16}, "principal_values_in_HSE06_MHz": [6.53, 5.86, 5.57], "axis_of_b_in_HSE06": "0.58 0.58 -0.57", "quadrupole_coupling_eQVzz/h_MHz": {"HSE06": 26.1, "DD-PBE0": 26.2, "r²SCAN": 21.6, "PBEsol": 19.5}, "η_in_HSE06": 0.52}], "agreement_between_methods": {"about": "Each is against HSE06. The overlap is 1 − Σ|s − s′|/Σ(|s| + |s′|) over all atoms, and is 1 where their spins are the same. The counts and the mean are over the shells above that have a principal value of 5 MHz or more in HSE06, and the mean is of the changes' sizes, in the principal value whose axis lies nearest to that of HSE06's largest. DD-PBE0 has nearly HSE06's share of exact exchange in this host, so their agreement is little test.", "DD-PBE0": {"overlap_of_the_atoms'_spins": 1.0, "shells_with_the_same_sign_of_a": "8 of 8", "same_strongest_shell": true, "mean_change_in_the_largest_principal_value_percent": 0}, "r²SCAN": {"overlap_of_the_atoms'_spins": 0.74, "shells_with_the_same_sign_of_a": "8 of 8", "same_strongest_shell": true, "mean_change_in_the_largest_principal_value_percent": 20}, "PBEsol": {"overlap_of_the_atoms'_spins": 0.6, "shells_with_the_same_sign_of_a": "8 of 8", "same_strongest_shell": true, "mean_change_in_the_largest_principal_value_percent": 15}}, "host_crystal": {"space_group": "P4_2/mnm", "primitive_cell_Å": ["0.0000 0.0000 2.8701", "4.4116 0.0000 0.0000", "0.0000 4.4116 0.0000"], "supercell_matrix": [[3, 0, 2], [-3, 2, 0], [-3, 0, 2]], "nearest_image_Å": 12.3}, "run_times": ["a rough start in PBEsol or PBEsol+U, an HSE06 relaxation, and the couplings in HSE06 and then in the three other methods, in VASP (144 atoms): 6,984 s on 16 vCPUs (AMD EPYC)."]}